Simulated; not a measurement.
{"formula": "Y4MgRu2Cu", "space_group": "R-3m", "property": "orbital make-up of the electronic states", "method": {"name": "r²SCAN, with Löwdin's projections of the states", "program": "our DFT code", "known_error": "In our tests on 61 crystals, our DFT code and VASP agreed within 0.05 eV on a centre and 1 point on a share nine times in ten, but another choice of orbitals often changes a share by 10 to 60% of itself, and typically moves a centre by 0.1 eV, or by 0.3 for an early metal's d and 0.7 for a metal's p."}, "notes": ["Our DFT code projects the states on free atoms' orbitals, made orthogonal by Löwdin's method, and our own script averages over energy, so counts and shares are approximate.", "A shell's centre is the mean energy of the middle 80% of its filled states, over all its element's atoms, and its marks are the means around their 10% and 90% points. Its count includes its share of the bonds, so a formally empty shell has one too.", "Energies are from the Fermi level, and states are counted down to −12 eV, or −17 for Y 4d. A shell may have gaps between its marks, so its centre is a mean and needn't be a level. Weight in a distant band can pull a mark far out, and the centre too.", "Densities of states are of both spins, and are converged to about 5%, except beside narrow peaks and in dips. Those at the Fermi level are averaged over about 0.1 eV, so beside a steep edge they take in its tail.", "The rest of the states lies in shells that aren't named, such as most elements' outer s, or in no orbital, as between the atoms. Most metals' empty p shells aren't projected on, so their neighbours' counts and shares take in part of that weight.", "The d shell of Y is wide enough to take in part of the neighbours' states, so its weight in the filled states and at the Fermi level can be too high."], "structure": {"cell": {"a": 4.928, "c": 24.198}, "sites": [["Y", "6c", 0, 0, 0.1289], ["Y", "6c", 0, 0, 0.3796], ["Mg", "3a", 0, 0, 0], ["Ru", "6c", 0, 0, 0.252], ["Cu", "3b", 0, 0, 0.5]], "relaxed_in": "r²SCAN", "starting_structure": "a calculated one from the Alexandria database"}, "values": {"filled_shells": {"Y 4d": {"electrons_per_atom": 2.2, "centre_eV": -1.89, "lower_mark_eV": -3.6, "upper_mark_eV": -0.4}, "Ru 4d": {"electrons_per_atom": 7.6, "centre_eV": -1.69, "lower_mark_eV": -2.6, "upper_mark_eV": -1.1}, "Cu 3d": {"electrons_per_atom": 9.7, "centre_eV": -3.27, "lower_mark_eV": -3.5, "upper_mark_eV": -2.6}}, "states_at_the_fermi_level_per_eV_per_atom": 0.68, "mean_states_per_eV_per_atom_in_ranges_from_the_fermi_level": {"−1.5 to 0 eV": 0.72, "−0.3 to 0 eV": 0.62, "0 to 0.3 eV": 0.61, "0 to 1.5 eV": 0.63}, "shares_at_the_fermi_level_percent": {"Y 4d": 55, "Ru 4d": 16, "Cu 3d": 3, "the rest": 26}, "states_at_the_fermi_level_per_eV_per_atom_of_its_element": {"Y 4d": 0.74, "Ru 4d": 0.44, "Cu 3d": 0.15}}, "ground_state": {"method": "r²SCAN", "program": "our DFT code", "energy_above_hull_meV_per_atom": 50, "magnetic_order": "none"}, "notes_on_the_results": {"notes": ["Within 1.5 eV of the Fermi level the density of states, per eV and atom and averaged over about 0.1 eV, is highest (3.01) at the lower end of that range. Within 1.5 eV of the Fermi level it is lowest (0.27) at −0.65 eV."]}, "run_times": {"this_property": ["Our DFT code, r²SCAN single point with density of states (8 atoms, 9×9×9 k-mesh, 16×16×16 k-mesh for the density of states): 29 s on 16 vCPUs (AMD EPYC)."]}}